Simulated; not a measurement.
{"formula": "CdSb2F8", "space_group": "C2/m", "property": "Bader charges", "method": {"name": "r²SCAN+rVV10, with Bader's analysis of the density", "program": "our DFT code", "known_error": "In our tests on over 100 crystals, our DFT code's and VASP's mean charges of an element differed by 0.01 e in the median, and by about 0.3 e at most, in perchlorates, where our DFT code's match a calculation with all the electrons."}, "notes": ["A Bader charge is not an oxidation state: in a salt it's usually smaller, and in an alloy it also counts how the atoms share the space.", "Our own script averages the atoms' charges, and gives any maximum of the density on a bond between two like atoms of a non-metal or metalloid to those atoms.", "The values leave out spin–orbit coupling.", "The remaining notes are on the crystal's structure and ground state.", "The gap of a halide in r²SCAN+rVV10 is typically 25 to 35% too narrow, by our tests."], "values": {"mean_charges_e": {"Cd": 1.55, "Sb": 2.26, "F": -0.76}, "mean_basin_volumes_Å3": {"Cd": 14.4, "Sb": 17.8, "F": 14.6}}, "structure": {"cell": {"a": 9.566, "b": 7.117, "c": 5.14, "beta": 107.09}, "sites": [["Cd", "2a", 0, 0, 0], ["Sb", "4i", 0.3381, 0, 0.6808], ["F", "4i", 0.1358, 0, 0.7032], ["F", "4i", 0.3892, 0, 0.0824], ["F", "8j", 0.1569, 0.2077, 0.2398]], "relaxed_in": "r²SCAN+rVV10", "starting_structure": "a calculated one from the Alexandria database"}, "ground_state": {"method": "r²SCAN+rVV10", "program": "our DFT code", "energy_above_hull_meV_per_atom": 24, "magnetic_order": "none"}, "run_times": {"this_property": ["Our DFT code, r²SCAN+rVV10 single point with Bader charges (11 atoms, 256 k-points): 12 s on 16 vCPUs (Intel Xeon)."]}}